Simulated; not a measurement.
{"formula": "Ra2MnZn2As2O2", "space_group": "I4/mmm", "property": "band gap", "method": {"name": "HSE06, without phonons or spin–orbit coupling", "program": "dft", "known_error": "In our tests HSE06 left no gap in two magnets that are measured to have one of about 1 eV or more."}, "notes": ["The calculation keeps the crystal's symmetry, so it could miss a gap that needs orbitals or charges to order, or atoms to pair.", "The remaining notes are on the crystal's structure and ground state.", "Nearly all the compounds of Ra from which the hull is built are copies of like elements' compounds, so a missing competing phase is likelier than usual.", "r²SCAN can give a metal moments that are too large, or that the real one lacks, and can choose the wrong order."], "caution": "The crystal's structure or ground state is in some doubt; see the notes after the results.", "values": {"band_gap_eV": 0.0}, "structure": {"cell": {"a": 4.264, "c": 20.195}, "sites": [["Ra", "4e", 0, 0, 0.4073], ["Mn", "2a", 0, 0, 0], ["Zn", "4d", 0, 0.5, 0.25], ["As", "4e", 0, 0, 0.1786], ["O", "4c", 0, 0.5, 0]], "relaxed_in": "r²SCAN", "starting_structure": "a guess, made by putting other elements into another crystal's structure, with its cell estimated from like compounds, by learned potentials and a fit to DFT's volumes"}, "ground_state": {"method": "r²SCAN", "program": "dft", "energy_above_hull_meV_per_atom": 9, "band_gap_eV": 0.0, "band_gap_with_spin_orbit_eV": 0.0, "magnetic_order": "antiferromagnetic", "kind_of_order_is_decided_in_this_method": false}, "notes_on_the_results": {"notes": ["The remaining notes are on the crystal's structure and ground state.", "The magnetic order is undecided, since the lowest states are too close to rank with confidence."]}, "run_times": {"this_property": ["HSE06 single point with band energies, 2 runs (18 atoms, 16 k-points, bands at 1 k-point, spin-polarised): 26 to 31 s each on 32 vCPUs (Intel Xeon).", "PBEsol+U single point, 2 runs (18 atoms, 16 k-points, spin-polarised): 21 to 26 s each on 4 vCPUs (Intel Xeon).", "PBEsol+U search for the lowest filling of the orbitals (18 atoms, 16 k-points, spin-polarised, light settings): 16 s on 4 vCPUs (Intel Xeon).", "Together these used 35 vCPU-minutes."]}}